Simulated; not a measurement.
{"formula": "Cs2SnAs2", "space_group": "Ibam", "property": "Seebeck coefficient against doping and temperature", "of": {"carriers": "holes"}, "method": {"name": "Boltzmann equation at a constant relaxation time, on r²SCAN's bands with spin–orbit coupling and without rVV10", "program": "The DFT code and BoltzTraP2 26.3.1", "known_error": "In our only tests with gaps over 1 eV in r²SCAN, on three oxides and TiCoSb, whose gaps reach 2.2 eV, it fell short of all 14 measured coefficients, typically by a third."}, "notes": ["BoltzTraP2 interpolated the bands from 369 k-points that symmetry leaves distinct, and misses further points near the edges by about 4 meV.", "Each mass is that of one parabolic band with as many holes and the same conductivity or Seebeck coefficient.", "The values without an axis are for grains of all orientations side by side.", "While one sign of carrier conducts, the coefficient depends on how the relaxation time changes with energy, and not on its length. The second set of values has scattering in proportion to the density of states, which in doped crystals missed measurements by more, nearly always falling short, and sometimes had the wrong sign.", "The highest power factor is sought among the dopings of 10¹⁷ to 10²¹ per cm³ that give the coefficient the carriers' own sign, and leave the Fermi level within 0.5 eV of the gap.", "Doping only moves the Fermi level in the static crystal's bands, which is crude at 10²¹ per cm³. Phonon drag and polarons are left out, and whether the crystal can be so doped or so heated isn't calculated.", "The remaining notes are on the crystal's structure and ground state.", "The gap in r²SCAN+rVV10 is typically 20 to 30% too narrow, by our tests."], "caution": "Some of these results are doubtful; see the notes after them.", "structure": {"cell": {"a": 7.707, "b": 14.698, "c": 6.932}, "sites": [["Cs", "8j", 0.1598, 0.3531, 0], ["Sn", "4a", 0, 0, 0.25], ["As", "8j", 0.1758, 0.099, 0]], "relaxed_in": "r²SCAN+rVV10", "starting_structure": "a measured one from the Crystallography Open Database"}, "values": {"net_doping_per_cm3": [1e+18, 1e+19, 1e+20, 1e+21], "seebeck_coefficient_microvolt_per_K": {"300 K": [501, 305, 131, 52], "600 K": [610, 413, 226, 93], "900 K": [662, 486, 293, 130]}, "seebeck_coefficient_with_scattering_by_density_of_states_microvolt_per_K": {"300 K": [442, 248, 77, -35], "600 K": [533, 335, 145, -6], "900 K": [590, 399, 204, 35]}, "seebeck_coefficient_by_axis_microvolt_per_K": {"a": {"300 K": [495, 300, 124, 71], "600 K": [612, 415, 230, 121], "900 K": [690, 501, 310, 156]}, "b": {"300 K": [498, 302, 127, 13], "600 K": [592, 395, 205, 50], "900 K": [650, 458, 264, 96]}, "c": {"300 K": [505, 310, 137, 63], "600 K": [620, 423, 237, 99], "900 K": [656, 494, 300, 132]}}, "conductivity_over_relaxation_time_1e18_per_ohm_m_s": {"300 K": [0.025, 0.25, 2.3, 12], "600 K": [0.019, 0.18, 1.7, 10], "900 K": [0.013, 0.13, 1.2, 8.5]}, "conductivity_over_relaxation_time_by_axis_1e18_per_ohm_m_s": {"a": {"300 K": [0.016, 0.16, 1.4, 6.6], "600 K": [0.011, 0.11, 1.0, 6.5], "900 K": [0.0081, 0.08, 0.76, 5.8]}, "b": {"300 K": [0.024, 0.24, 2.1, 8.8], "600 K": [0.016, 0.16, 1.5, 6.9], "900 K": [0.01, 0.1, 0.93, 5.4]}, "c": {"300 K": [0.036, 0.36, 3.4, 21], "600 K": [0.028, 0.28, 2.6, 18], "900 K": [0.021, 0.2, 1.9, 14]}}, "undoped_seebeck_coefficient_microvolt_per_K": {"900 K": -279}, "undoped_seebeck_coefficient_with_scattering_by_density_of_states_microvolt_per_K": {"900 K": 204}, "undoped_seebeck_coefficient_by_axis_microvolt_per_K": {"a": {"900 K": 164}, "b": {"900 K": 381}, "c": {"900 K": -477}}, "undoped_conductivity_over_relaxation_time_1e18_per_ohm_m_s": {"900 K": 0.0029}, "undoped_conductivity_over_relaxation_time_by_axis_1e18_per_ohm_m_s": {"a": {"900 K": 0.0011}, "b": {"900 K": 0.0012}, "c": {"900 K": 0.0064}}, "undoped_carriers_of_each_sign_per_cm3": {"900 K": 8.4e+16}, "fermi_level_below_the_valence_band_top_eV": {"300 K": [-0.09, -0.02, 0.06, 0.21], "600 K": [-0.24, -0.12, 0.01, 0.18], "900 K": [-0.43, -0.26, -0.07, 0.14]}, "conductivity_mass_in_electron_masses": {"300 K": [1.1, 1.1, 1.2, 2.3], "600 K": [1.5, 1.5, 1.7, 2.7], "900 K": [2.2, 2.2, 2.3, 3.3]}, "seebeck_mass_in_electron_masses": {"300 K": [1.1, 1.1, 1.1, 1.8], "600 K": [1.2, 1.2, 1.3, 1.6], "900 K": [1.5, 1.5, 1.5, 1.7]}, "highest_power_factor_over_relaxation_time_1e10_W_per_m_K2_s": {"300 K": 4.0, "600 K": 10, "900 K": 15}, "doping_at_that_power_factor_per_cm3": {"300 K": 9e+19, "600 K": 3e+20, "900 K": 6e+20}, "seebeck_coefficient_at_that_power_factor_microvolt_per_K": {"300 K": 139, "600 K": 145, "900 K": 166}, "gap_of_these_bands_eV": 1.35}, "ground_state": {"method": "r²SCAN+rVV10", "program": "dft", "energy_above_hull_meV_per_atom": 0, "magnetic_order": "none"}, "notes_on_the_results": {"notes": ["The undoped crystal's own electrons and holes change the coefficient by 10 μV/K or more up to 10¹⁸ per cm³ at 900 K, and the second set's often at heavier doping and lower temperature too. Those values hang on the gap, and on giving electrons and holes the same relaxation time. r²SCAN usually makes a gap too narrow. HSE06 gives these bands a gap of 1.68 eV.", "The bands have a gap of 1.35 eV, against a gap of 1.35 eV without spin–orbit coupling.", "Within 0.3 eV of their top, the valence bands have maxima at the zone-boundary point k = (0, 1, 0) (one valley) and at a point near k = (0, 0.98, 0.25) (2 valleys, 0.27 eV lower). Here k is in the reciprocal axes of the conventional cell. Valleys with a barrier of under 15 meV between them count as one.", "The undoped values hang on the gap, and the coefficient above all on the assumption that electrons and holes have the same relaxation time. At 900 K the two sets disagree even in its sign, so the bands alone don't settle it. At 900 K they hold only for a perfect crystal, since a real one's defects can outnumber so few carriers. At 300 and 600 K the gap is too wide for the sums to give them."]}, "run_times": {"this_property": ["r²SCAN single point, 2 runs (10 atoms): 11 s (32 k-points) and 23 s (96 k-points) on 4 vCPUs (AMD EPYC).", "r²SCAN single point with band energies, 4 runs (10 atoms, 32 k-points): from 14 s (bands at 22 k-points) to 18 s (bands at 31 k-points) on 4 vCPUs (AMD EPYC), summing to 65 s.", "r²SCAN+SOC single point with band energies, 4 runs (10 atoms, 32 k-points): from 21 s (bands at 22 k-points) to 91 s (bands at 217 k-points) on 16 vCPUs (AMD EPYC), summing to 3.2 min.", "BoltzTraP2, band interpolation and Boltzmann transport (10 atoms, 9 bands, 369 irreducible k-points): 7 s on 4 vCPUs (Intel Xeon).", "BoltzTraP2, band interpolation and search for valleys (10 atoms, 9 bands, 369 irreducible k-points): 6 s on 4 vCPUs (Intel Xeon).", "Together these used 59 vCPU-minutes."]}}